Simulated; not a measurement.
{"formula": "KLi2VCl6", "space_group": "R-3", "property": "orbital make-up of the electronic states", "method": {"name": "r²SCAN+U+rVV10 (U = 1 eV on V), with Löwdin's projections of the states", "program": "our DFT code", "known_error": "In our tests on eleven compounds of Cr to Ni, VASP's U, which acts on other orbitals than our DFT code's, gave the d states 1 to 9 points more of the valence edge, in one made the lowest empty state another band's, and moved the d states' centre up by up to 0.4 eV and the anion's p down by up to 0.6 in the five where those were compared, while another choice of orbitals often changes a share by 10 to 60% of itself."}, "notes": ["Our DFT code projects the states on free atoms' orbitals, made orthogonal by Löwdin's method, and our own script averages over energy, so counts and shares are approximate.", "A shell's centre is the mean energy of the middle 80% of its filled states, over all its element's atoms, and its marks are the means around their 10% and 90% points. Its count includes its share of the bonds, so a formally empty shell has one too.", "Energies are from the valence-band top, and states are counted down to −17 eV. A shell may have gaps between its marks, so its centre is a mean and needn't be a level. Weight in a distant band can pull a mark far out, and the centre too.", "The U lowers the filled states of the shell that it acts on and raises the empty ones, so these figures depend on its size.", "The shares of the highest filled and the lowest empty state are means over any states that are degenerate with them. Those within 0.3 eV can differ, since a flatter band nearby can outweigh that state.", "The rest of the states lies in shells that aren't named, such as most elements' outer s, or in no orbital, as between the atoms. Most metals' empty p shells aren't projected on, so their neighbours' counts and shares take in part of that weight.", "The remaining notes are on the crystal's structure and ground state.", "In our tests on five chlorides and bromides, the gap in r²SCAN with a U was up to 1.5 eV too narrow.", "r²SCAN+U+rVV10 can choose the wrong magnetic order, or give one to a crystal that really has none."], "caution": "The crystal's structure or ground state is in some doubt; see the notes after the results.", "values": {"filled_shells": {"K 3p": {"electrons_per_atom": 6.0, "centre_eV": -12.23, "lower_mark_eV": -12.3, "upper_mark_eV": -12.2}, "V 3d": {"electrons_per_atom": 3.4, "centre_eV": -1.87, "lower_mark_eV": -4.7, "upper_mark_eV": -0.1}, "Cl 3p": {"electrons_per_atom": 5.6, "centre_eV": -2.32, "lower_mark_eV": -3.6, "upper_mark_eV": -1.2}}, "shares_within_0.3_eV_of_the_valence_band_top_percent": {"V 3d": 67, "Cl 3p": 31, "the rest": 2}, "shares_within_0.3_eV_of_the_conduction_band_bottom_percent": {"V 3d": 87, "Cl 3p": 11, "the rest": 2}, "shares_of_the_highest_filled_state_percent": {"V 3d": 63, "Cl 3p": 36, "the rest": 1}, "shares_of_the_lowest_empty_state_percent": {"V 3d": 90, "Cl 3p": 7, "the rest": 3}, "other_spins_edge_below_the_valence_band_top_eV": 1.0, "other_spins_edge_above_the_conduction_band_bottom_eV": 1.21, "top_and_bottom_have_opposite_spins": false}, "structure": {"cell": {"a": 6.24, "c": 21.698}, "sites": [["K", "3a", 0, 0, 0], ["Li", "6c", 0, 0, 0.1712], ["V", "3b", 0, 0, 0.5], ["Cl", "18f", -0.0009, 0.3155, 0.5627]], "relaxed_in": "r²SCAN+U+rVV10 (U = 1 eV on V)", "starting_structure": "a calculated one from the Alexandria database"}, "ground_state": {"method": "r²SCAN+U+rVV10", "program": "our DFT code", "energy_above_hull_meV_per_atom": 13, "magnetic_order": "ferromagnetic", "kind_of_order_is_decided_in_this_method": false}, "notes_on_the_results": {"notes": ["The highest energy at which K 3p holds most of the states is −12.17 eV, and the next band begins 7.90 eV above that.", "The remaining notes are on the crystal's structure and ground state.", "The magnetic order is undecided, since the lowest states are too close to rank with confidence.", "The gap depends on the order: in r²SCAN+U+rVV10 and on the same k-points, another state, with opposed spins and no net moment, has a gap that is 0.14 eV wider.", "The electrons with a U may settle in several states, and this is the lowest that a search found in this cell."]}, "run_times": {"this_property": ["Our DFT code, r²SCAN+U+rVV10 single point with density of states (10 atoms, 5×5×5 k-mesh, 11×11×11 k-mesh for the density of states, spin-polarised): 25 s on 16 vCPUs (AMD EPYC)."]}}